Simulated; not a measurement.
{"formula": "LiNbO2", "space_group": "R3m", "property": "Seebeck coefficient against doping and temperature", "of": {"carriers": "holes"}, "method": {"name": "Boltzmann equation at a constant relaxation time, on r²SCAN's bands with spin–orbit coupling", "program": "The DFT code and BoltzTraP2 26.3.1", "known_error": "In our only tests with gaps over 1 eV in r²SCAN, on three oxides and TiCoSb, whose gaps reach 2.2 eV, it fell short of all 14 measured coefficients, typically by a third."}, "notes": ["BoltzTraP2 interpolated the bands from 297 k-points that symmetry leaves distinct, and misses further points near the edges by about 1 meV.", "Each mass is that of one parabolic band with as many holes and the same conductivity or Seebeck coefficient.", "The values without an axis are for grains of all orientations side by side.", "While one sign of carrier conducts, the coefficient depends on how the relaxation time changes with energy, and not on its length. The second set of values has scattering in proportion to the density of states, which in doped crystals missed measurements by more, nearly always falling short, and sometimes had the wrong sign.", "Doping only moves the Fermi level in the static crystal's bands, which is crude at 10²¹ per cm³. Phonon drag and polarons are left out, and whether the crystal can be so doped or so heated isn't calculated.", "The remaining notes are on the crystal's structure and ground state.", "The gap in r²SCAN is typically 20 to 30% too narrow, by our tests."], "caution": "Some of these results are doubtful; see the notes after them.", "structure": {"cell": {"a": 2.896, "c": 15.904}, "sites": [["Li", "3a", 0, 0, 0], ["Nb", "3a", 0, 0, 0.1717], ["O", "3a", 0, 0, 0.4216], ["O", "3a", 0, 0, 0.5889]], "relaxed_in": "r²SCAN", "starting_structure": "a calculated one from the Alexandria database"}, "values": {"net_doping_per_cm3": [1e+18, 1e+19, 1e+20, 1e+21], "seebeck_coefficient_microvolt_per_K": {"300 K": [457, 263, 99, 27], "600 K": [550, 353, 170, 61], "900 K": [610, 412, 224, 99]}, "seebeck_coefficient_with_scattering_by_density_of_states_microvolt_per_K": {"300 K": [404, 213, 64, 0], "600 K": [494, 298, 119, 2], "900 K": [545, 348, 160, 15]}, "seebeck_coefficient_by_axis_microvolt_per_K": {"a": {"300 K": [457, 263, 100, 29], "600 K": [550, 354, 171, 67], "900 K": [612, 415, 227, 108]}, "c": {"300 K": [456, 262, 99, 16], "600 K": [547, 350, 165, 26], "900 K": [596, 398, 207, 38]}}, "conductivity_over_relaxation_time_1e18_per_ohm_m_s": {"300 K": [0.039, 0.39, 3.7, 26], "600 K": [0.036, 0.36, 3.5, 26], "900 K": [0.033, 0.33, 3.2, 25]}, "conductivity_over_relaxation_time_by_axis_1e18_per_ohm_m_s": {"a": {"300 K": [0.049, 0.48, 4.6, 34], "600 K": [0.045, 0.45, 4.3, 33], "900 K": [0.042, 0.42, 4.1, 32]}, "c": {"300 K": [0.019, 0.19, 1.8, 11], "600 K": [0.018, 0.18, 1.7, 10], "900 K": [0.016, 0.16, 1.5, 8.9]}}, "fermi_level_below_the_valence_band_top_eV": {"300 K": [-0.07, -0.01, 0.09, 0.39], "600 K": [-0.2, -0.08, 0.07, 0.37], "900 K": [-0.36, -0.17, 0.03, 0.34]}, "conductivity_mass_in_electron_masses": {"300 K": [0.72, 0.73, 0.77, 1.1], "600 K": [0.78, 0.78, 0.82, 1.1], "900 K": [0.85, 0.85, 0.88, 1.1]}, "seebeck_mass_in_electron_masses": {"300 K": [0.75, 0.75, 0.77, 0.89], "600 K": [0.77, 0.78, 0.79, 1.0], "900 K": [0.82, 0.82, 0.85, 1.2]}, "highest_power_factor_over_relaxation_time_1e10_W_per_m_K2_s": {"300 K": 3.8, "600 K": 10, "900 K": 24}, "doping_at_that_power_factor_per_cm3": {"300 K": 5e+19, "600 K": 2e+20, "900 K": 1e+21}, "seebeck_coefficient_at_that_power_factor_microvolt_per_K": {"300 K": 136, "600 K": 136, "900 K": 99}, "with_a_coefficient_of_at_least_100_microvolt_per_K": {"highest_power_factor_over_relaxation_time_1e10_W_per_m_K2_s": {"900 K": 24}, "doping_at_that_power_factor_per_cm3": {"900 K": 1e+21}, "seebeck_coefficient_at_that_power_factor_microvolt_per_K": {"900 K": 100}}, "gap_of_these_bands_eV": 1.83}, "ground_state": {"method": "r²SCAN", "program": "dft", "energy_above_hull_meV_per_atom": 26, "magnetic_order": "none"}, "notes_on_the_results": {"notes": ["The bands have a gap of 1.83 eV, against a gap of 1.88 eV without spin–orbit coupling.", "Within 0.3 eV of their top, the valence bands have maxima at the zone-boundary point k = (0, 0, 1.5) (one valley). Here k is in the reciprocal axes of the conventional cell. Valleys with a barrier of under 15 meV between them count as one.", "The highest power factor is sought among the dopings of 10¹⁷ to 10²¹ per cm³ that give the coefficient the carriers' own sign, and leave the Fermi level within 0.5 eV of the gap. At 900 K it is still rising at one of those limits. At 900 K its coefficient is under 100 μV/K in size, so the carriers' own conduction of heat would leave a poor thermoelectric.", "The remaining notes are on the crystal's structure and ground state.", "The crystal lies 26 meV per atom above another structure of this formula, a measured one (COD 1008671) in space group P6_3/mmc."]}, "run_times": {"this_property": ["r²SCAN+SOC single point with band energies, 3 runs (4 atoms, 256 k-points): from 6 s (bands at 3 k-points) to 17 s (bands at 194 k-points) on 4 vCPUs (AMD EPYC), summing to 35 s.", "BoltzTraP2, band interpolation and Boltzmann transport (4 atoms, 6 bands, 297 irreducible k-points): 14 s on 4 vCPUs (AMD EPYC).", "BoltzTraP2, band interpolation and search for valleys (4 atoms, 6 bands, 297 irreducible k-points): 8 s on 4 vCPUs (AMD EPYC).", "Together these used 3.8 vCPU-minutes."]}}